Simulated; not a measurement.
{"formula": "Sc3Sn", "space_group": "Pm-3m", "property": "a calculation that gave no result", "of": {"calculation": "magnetocrystalline anisotropy", "settings": {"functional": "r2SCAN", "self-consistent": false}}, "method": {"name": "magnetocrystalline anisotropy, for the crystal as relaxed in r²SCAN", "program": "dft"}, "notes": ["The remaining notes are on the crystal's structure and ground state.", "r²SCAN can give a metal moments that are too large, or that the real one lacks, and can choose the wrong order."], "caution": "The crystal's structure or ground state is in some doubt; see the notes after the results.", "structure": {"cell": {"a": 4.516}, "sites": [["Sc", "3c", 0, 0.5, 0.5], ["Sn", "1a", 0, 0, 0]], "relaxed_in": "r²SCAN", "starting_structure": "a calculated one from the Materials Project"}, "ground_state": {"method": "r²SCAN", "program": "dft", "energy_above_hull_meV_per_atom": 7, "magnetic_order": "ferromagnetic"}, "notes_on_the_results": {"notes": ["No orbital moments are given, since the spins' response to spin–orbit coupling could not be solved. By its cubic symmetry the crystal has no anisotropy of second order.", "The remaining notes are on the crystal's structure and ground state.", "The crystal lies 7 meV per atom above another structure of this formula, one from the Materials Project in space group P6_3/mmc."]}, "run_times": {"this_calculation": ["r²SCAN single point with force-theorem magnetic anisotropy, stopped by an error (4 atoms, 500 k-points, spin-polarised): 7 s on 16 vCPUs (Intel Xeon)."]}}